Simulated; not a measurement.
{"formula": "ScHf5N5", "space_group": "C2/m", "property": "orbital make-up of the electronic states", "method": {"name": "r²SCAN, with Löwdin's projections of the states", "program": "our DFT code", "known_error": "In our tests on 61 crystals, our DFT code and VASP agreed within 0.05 eV on a centre and 1 point on a share nine times in ten, but another choice of orbitals often changes a share by 10 to 60% of itself, and typically moves a centre by 0.1 eV, or by 0.3 for an early metal's d and 0.7 for a metal's p."}, "notes": ["Our DFT code projects the states on free atoms' orbitals, made orthogonal by Löwdin's method, and our own script averages over energy, so counts and shares are approximate.", "A shell's centre is the mean energy of the middle 80% of its filled states, over all its element's atoms, and its marks are the means around their 10% and 90% points. Its count includes its share of the bonds, so a formally empty shell has one too.", "What a shell has below the lowest energy that is counted, as in the 2s bands of N, O and F, is left out, so its count can be short.", "Energies are from the Fermi level, and states are counted down to −12 eV. A shell may have gaps between its marks, so its centre is a mean and needn't be a level. Weight in a distant band can pull a mark far out, and the centre too.", "Densities of states are of both spins, and are converged to about 5%, except beside narrow peaks and in dips. Those at the Fermi level are averaged over about 0.1 eV, so beside a steep edge they take in its tail.", "The rest of the states lies in shells that aren't named, such as most elements' outer s, or in no orbital, as between the atoms. Most metals' empty p shells aren't projected on, so their neighbours' counts and shares take in part of that weight.", "The d shell of Sc is wide enough to take in part of the neighbours' states, so its weight in the filled states and at the Fermi level can be too high.", "These states are calculated without spin–orbit coupling, which would split Hf 5d."], "values": {"filled_shells": {"Sc 3d": {"electrons_per_atom": 1.6, "centre_eV": -4.2, "lower_mark_eV": -6.7, "upper_mark_eV": -0.8}, "Hf 5d": {"electrons_per_atom": 2.5, "centre_eV": -3.61, "lower_mark_eV": -6.8, "upper_mark_eV": -0.5}, "N 2p": {"electrons_per_atom": 4.1, "centre_eV": -5.35, "lower_mark_eV": -7.0, "upper_mark_eV": -3.8}}, "states_at_the_fermi_level_per_eV_per_atom": 0.34, "mean_states_per_eV_per_atom_in_ranges_from_the_fermi_level": {"−1.5 to 0 eV": 0.29, "−0.3 to 0 eV": 0.31, "0 to 0.3 eV": 0.3, "0 to 1.5 eV": 0.32}, "shares_at_the_fermi_level_percent": {"Hf 5d": 75, "N 2p": 12, "Sc 3d": 6, "the rest": 7}, "states_at_the_fermi_level_per_eV_per_atom_of_its_element": {"Sc 3d": 0.23, "Hf 5d": 0.56, "N 2p": 0.086}}, "structure": {"cell": {"a": 10.087, "b": 4.537, "c": 6.366, "beta": 108.67}, "sites": [["Sc", "2a", 0, 0, 0], ["Hf", "2c", 0, 0, 0.5], ["Hf", "4i", 0.3309, 0, 0.1636], ["Hf", "4i", 0.3312, 0, 0.6696], ["N", "2b", 0, 0.5, 0], ["N", "4i", 0.1666, 0, 0.332], ["N", "4i", 0.1693, 0, 0.8365]], "relaxed_in": "r²SCAN", "starting_structure": "a calculated one from the Alexandria database"}, "ground_state": {"method": "r²SCAN", "program": "our DFT code", "energy_above_hull_meV_per_atom": 32, "magnetic_order": "none"}, "notes_on_the_results": {"notes": ["Within 1.5 eV of the Fermi level the density of states, per eV and atom and averaged over about 0.1 eV, is highest (0.37) at −0.55 eV. Within 1.5 eV of the Fermi level it is lowest (0.20) at the lower end of that range."]}, "run_times": {"this_property": ["Our DFT code, r²SCAN single point with density of states (11 atoms, 486 k-points, 2,816-point k-mesh for the density of states): 48 s on 16 vCPUs (AMD EPYC)."]}}